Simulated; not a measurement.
{"series": "Core levels after adsorption of SiHx on bare TiN(100)", "what_changes": "the number of H", "about": "These values are gathered from the members' own records, and the series may have further members that aren't given here. A pair of members is compared in the methods that have both. The methods disagree on it if two put it in opposite orders, each by more than any stated margin, and it's otherwise too close to tell if one is within that margin. Signs are counted likewise. A percentage is null where the mean size is within the margin. Agreement between methods doesn't show that they're right.", "quantities": [{"quantity": "Si 2p3/2 binding energy from the Fermi level, in eV", "methods_and_checks": ["Plane-wave PAW DFT in VASP 6.6.1, as the difference of total energies with and without a core hole, corrected on a surface for the hole's periodic images. Each functional takes the same structure, which r²SCAN+rVV10 in our DFT code relaxed, mostly from a learned potential's proposal. Each element's binding energies are tied to one measured line, so the functionals' agreement on their size shows little, and it's their changes between members that test them. The runs have a frozen core, and on our test molecules r²SCAN's 2p shifts of Al, Si, P and S were on average 6 to 7% larger than all-electron PySCF's, by up to 0.6 eV, and some metals' were off by as large a share or more. A small shift whose initial- and final-state parts nearly cancel can be off by a larger one. A member with unlike atoms of an element gives the sort that its note names. Unless the quantity names an element, that atom can be of another element from one member to the next, as the one that binds comes first. Outside metals each face has its own zero, its vacuum level, so a change of binding energy between faces includes that of their potentials, and spectra wouldn't show it as it stands. Members can differ in their site and coverage, and their own records have the known errors."], "members": [{"member": "SiH2", "note": "2p3/2 of Si in SiH2, bonded to 2 H, and to N of the surface; its sort is unchecked against measurements", "r²SCAN": 100.52, "RPBE": 100.48, "PBEsol": 100.53}, {"member": "SiH3", "note": "2p3/2 of Si in SiH3, bonded to 3 H, and to 2 Ti of the surface; its sort is unchecked against measurements", "r²SCAN": 99.81, "RPBE": 99.81, "PBEsol": 99.8}, {"member": "SiH4", "note": "2p3/2 of Si in SiH4, bonded to 4 H, and to N of the surface; its sort is unchecked against measurements", "r²SCAN": 101.47, "RPBE": 101.36, "PBEsol": 101.28}], "agreement": {"margin": 0.1, "all methods": {"on_each_member's_sign": {"agree": 3, "disagree": 0}, "on_each_pair's_order": {"agree": 3, "disagree": 0}}, "RPBE against r²SCAN": {"on_each_member's_sign": {"agree": 3, "disagree": 0}, "on_each_pair's_order": {"agree": 3, "disagree": 0}, "mean_difference": -0.05, "mean_absolute_difference_as_percent_of_the_mean_size": 0.0, "mean_absolute_difference_in_changes_between_members_as_percent_of_their_mean_size": 6.6}, "PBEsol against r²SCAN": {"on_each_member's_sign": {"agree": 3, "disagree": 0}, "on_each_pair's_order": {"agree": 3, "disagree": 0}, "mean_difference": -0.0633, "mean_absolute_difference_as_percent_of_the_mean_size": 0.1, "mean_absolute_difference_in_changes_between_members_as_percent_of_their_mean_size": 12.0}}}, {"quantity": "shift of the named atom's line from the free molecule's, in eV", "methods_and_checks": ["Plane-wave PAW DFT in VASP 6.6.1, as the difference of total energies with and without a core hole, corrected on a surface for the hole's periodic images. Each functional takes the same structure, which r²SCAN+rVV10 in our DFT code relaxed, mostly from a learned potential's proposal. Each element's binding energies are tied to one measured line, so the functionals' agreement on their size shows little, and it's their changes between members that test them. The runs have a frozen core, and on our test molecules r²SCAN's 2p shifts of Al, Si, P and S were on average 6 to 7% larger than all-electron PySCF's, by up to 0.6 eV, and some metals' were off by as large a share or more. A small shift whose initial- and final-state parts nearly cancel can be off by a larger one. A member with unlike atoms of an element gives the sort that its note names. Unless the quantity names an element, that atom can be of another element from one member to the next, as the one that binds comes first. Outside metals each face has its own zero, its vacuum level, so a change of binding energy between faces includes that of their potentials, and spectra wouldn't show it as it stands. Members can differ in their site and coverage, and their own records have the known errors."], "members": [{"member": "SiH2", "note": "2p3/2 of Si in SiH2, bonded to 2 H, and to N of the surface; counted from free SiH2's Si bonded to 2 H; its sort is unchecked against measurements", "r²SCAN": -5.06, "RPBE": -5.19, "PBEsol": -4.98}, {"member": "SiH4", "note": "2p3/2 of Si in SiH4, bonded to 4 H, and to N of the surface; counted from free SiH4's Si bonded to 4 H; its sort is unchecked against measurements", "r²SCAN": -2.92, "RPBE": -3.12, "PBEsol": -2.91}], "agreement": {"margin": 0.1, "all methods": {"on_each_member's_sign": {"agree": 2, "disagree": 0}, "on_each_pair's_order": {"agree": 1, "disagree": 0}}, "RPBE against r²SCAN": {"on_each_member's_sign": {"agree": 2, "disagree": 0}, "on_each_pair's_order": {"agree": 1, "disagree": 0}, "mean_difference": -0.165, "mean_absolute_difference_as_percent_of_the_mean_size": 4.1, "mean_absolute_difference_in_changes_between_members_as_percent_of_their_mean_size": 3.3}, "PBEsol against r²SCAN": {"on_each_member's_sign": {"agree": 2, "disagree": 0}, "on_each_pair's_order": {"agree": 1, "disagree": 0}, "mean_difference": 0.045, "mean_absolute_difference_as_percent_of_the_mean_size": 1.1, "mean_absolute_difference_in_changes_between_members_as_percent_of_their_mean_size": 3.3}}}, {"quantity": "shift from the substrate's own line, of a surface atom that the species has changed, in eV", "methods_and_checks": ["Plane-wave PAW DFT in VASP 6.6.1, as the difference of total energies with and without a core hole, corrected on a surface for the hole's periodic images. Each functional takes the same structure, which r²SCAN+rVV10 in our DFT code relaxed, mostly from a learned potential's proposal. Each element's binding energies are tied to one measured line, so the functionals' agreement on their size shows little, and it's their changes between members that test them. The runs have a frozen core, and on our test molecules r²SCAN's 2p shifts of Al, Si, P and S were on average 6 to 7% larger than all-electron PySCF's, by up to 0.6 eV, and some metals' were off by as large a share or more. A small shift whose initial- and final-state parts nearly cancel can be off by a larger one. A member with unlike atoms of an element gives the sort that its note names. Unless the quantity names an element, that atom can be of another element from one member to the next, as the one that binds comes first. Outside metals each face has its own zero, its vacuum level, so a change of binding energy between faces includes that of their potentials, and spectra wouldn't show it as it stands. Members can differ in their site and coverage, and their own records have the known errors."], "members": [{"member": "SiH2", "note": "1s of surface N bonded to 5 Ti, and to Si of the species; its sort is unchecked against measurements", "r²SCAN": 0.31, "RPBE": 0.27, "PBEsol": 0.26}, {"member": "SiH3", "note": "2p3/2 of surface Ti bonded to 5 N, and to Si of the species; its sort is unchecked against measurements", "r²SCAN": 0.13, "RPBE": 0.07, "PBEsol": 0.04}, {"member": "SiH4", "note": "1s of surface N bonded to 5 Ti, and to Si of the species; its sort is unchecked against measurements", "r²SCAN": 0.3, "RPBE": 0.26, "PBEsol": 0.24}], "agreement": {"margin": 0.1, "all methods": {"on_each_member's_sign": {"agree": 2, "disagree": 0, "too_close_to_tell": 1}, "on_each_pair's_order": {"agree": 2, "disagree": 0, "too_close_to_tell": 1}}, "RPBE against r²SCAN": {"on_each_member's_sign": {"agree": 2, "disagree": 0, "too_close_to_tell": 1}, "on_each_pair's_order": {"agree": 2, "disagree": 0, "too_close_to_tell": 1}, "mean_difference": -0.0467, "mean_absolute_difference_as_percent_of_the_mean_size": 18.9, "mean_absolute_difference_in_changes_between_members_as_percent_of_their_mean_size": 11.1}, "PBEsol against r²SCAN": {"on_each_member's_sign": {"agree": 2, "disagree": 0, "too_close_to_tell": 1}, "on_each_pair's_order": {"agree": 2, "disagree": 0, "too_close_to_tell": 1}, "mean_difference": -0.0667, "mean_absolute_difference_as_percent_of_the_mean_size": 27.0, "mean_absolute_difference_in_changes_between_members_as_percent_of_their_mean_size": 22.2}}}]}